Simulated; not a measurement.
{"formula": "MnAu5Zn4", "space_group": "P4/mmm", "property": "electric field gradients and quadrupole couplings", "method": {"name": "r²SCAN", "program": "dft", "known_error": "In our tests on 74 crystals, none a known magnet or with a U, 83 quadrupole couplings lay typically 10% from the measured ones, but small ones can be far off, and in four salts with nearly degenerate d orbitals Fe's Mössbauer splittings were mostly 1.6 to 3 times too large."}, "notes": ["Spin–orbit coupling is left out, which can move the gradients at and beside Au. In our tests it moved some heavy elements' by next to nothing, and Bi's in Bi₂Se₃ by over half.", "The gradients are those of the magnetic state, whose order, uneven filling of the orbitals or slight distortion can give a site a gradient or an asymmetry that the structure's symmetry forbids. An NQR line leaves out the hyperfine field of that order, which would split it.", "The remaining notes are on the crystal's structure and ground state.", "r²SCAN can give a metal moments that are too large, or that the real one lacks, and can choose the wrong order."], "caution": "Some of these results are doubtful; see the notes after them.", "values": {"sites": null}, "structure": {"cell": {"a": 3.152, "c": 15.901}, "sites": [["Mn", "1a", 0, 0, 0], ["Au", "1d", 0.5, 0.5, 0.5], ["Au", "2h", 0.5, 0.5, 0.105], ["Au", "2h", 0.5, 0.5, 0.3023], ["Zn", "2g", 0, 0, 0.2028], ["Zn", "2g", 0, 0, 0.4009]], "relaxed_in": "r²SCAN", "starting_structure": "a calculated one from the Alexandria database"}, "ground_state": {"method": "r²SCAN", "program": "dft", "energy_above_hull_meV_per_atom": 11, "magnetic_order": "ferromagnetic", "kind_of_order_is_decided_in_this_method": false}, "notes_on_the_results": {"notes": ["The gradients are for atoms at rest. Vzz is the tensor's principal value of largest size, in 10²¹ V/m², and η its asymmetry. C_Q is the size of eQVzz/h, for ¹⁹⁷Au, which has spin 3/2 and Q = +547 mb (Stone, IAEA, INDC(NDS)-0833, 2021). A site's number counts its element's sites in the structure's order. None is given as a value, since a gradient at Au didn't settle.", "The gradient at Au1 didn't settle, since its Vzz of about −0.05 changes by 0.05 on a coarser mesh of k-points.", "At Au2, Vzz = −0.64 along c and η = 0, so ¹⁹⁷Au has C_Q = 8.51 MHz and its NQR line at 4.25 MHz. A coarser mesh of k-points changes it by 13%.", "At Au3, Vzz = −1.52 along c and η = 0, so ¹⁹⁷Au has C_Q = 20.1 MHz and its NQR line at 10.0 MHz.", "By Löwdin's projections, Au2's d orbitals hold 9.75 electrons, and dxy + dx²−y² − (dxz + dyz)/2 − dz² is 0.00, with z along the axis of Vzz; Au3's d orbitals hold 9.79 electrons, and dxy + dx²−y² − (dxz + dyz)/2 − dz² is 0.00, with z along the axis of Vzz. These counts move charge from anions to cations, so they compare only between sites with like neighbours, and to about 0.03 electron. A positive imbalance makes Vzz more positive, but uneven p orbitals, which aren't counted, often outweigh it.", "Vzz at other sites: Mn +0.13, Zn1 −0.14, Zn2 +0.01.", "At another element's site that isn't called unsure, a coarser mesh of k-points may change the gradient by up to a quarter, or by 0.04 × 10²¹ V/m² where it is small.", "The remaining notes are on the crystal's structure and ground state.", "The magnetic order is undecided, since the lowest states are too close to rank with confidence."]}, "run_times": {"this_property": ["r²SCAN single point with electric field gradients, 2 runs (10 atoms, spin-polarised, 800 eV cutoff): 85 s (1,176 k-points) and 3.5 min (2,592 k-points) on 16 vCPUs (AMD EPYC).", "r²SCAN single point (10 atoms, 576 k-points, spin-polarised): 33 s on 16 vCPUs (AMD EPYC).", "Together these used 88 vCPU-minutes."]}}